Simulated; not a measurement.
{"formula": "SrIn2As2", "space_group": "P6_3/mmc", "property": "the elastic constants, and the bulk, shear and Young's moduli", "method": {"name": "small strains, starting from the crystal as relaxed in RPBE", "program": "our DFT code", "run_in": "RPBE", "as_run": ["Our DFT code strained the relaxed crystal, in RPBE."], "in_general": "The cell is strained slightly along each independent direction, its atoms are relaxed, and the elastic constants are read from the stresses, in the ground state's own method and magnetic order. The moduli are Hill's means for a dense polycrystal at 0 K. They say how a perfect crystal gives at first, and nothing of when it yields or breaks. Our DFT code, VASP or ABINIT gives the forces and stresses, and our own scripts fit the constants to them. Outside our DFT code they also relax the atoms, and they correct VASP's stress for its cutoff."}, "notes": ["Our DFT code strained the relaxed crystal, in RPBE."], "values": {"bulk_modulus_in_GPa": 38, "shear_modulus_in_GPa": 26, "Young's_modulus_in_GPa": 64}, "structure": {"cell": {"a": 4.354, "c": 18.569}, "sites": [["Sr", "2a", 0, 0, 0], ["In", "4f", "1/3", "2/3", 0.1727], ["As", "4f", "1/3", "2/3", 0.6086]], "relaxed_in": "RPBE", "starting_structure": "a calculated one from the Materials Project"}, "notes_on_the_results": {"notes": ["Elastic constants in GPa (atoms relaxed under strains of about 1%, x along a and y in the plane of a and b): C₁₁ = 73.6, C₁₂ = 17.7, C₁₃ = 20.5, C₃₃ = 75.7, C₄₄ = 24.6.", "A polycrystal, by Hill's mean: bulk modulus 37.8 GPa, shear modulus 26.3 GPa, Young's modulus 64.1 GPa, Poisson's ratio 0.22."]}, "run_times": {"this_calculation": ["Our DFT code, RPBE relaxation in a fixed cell for the elastic constants, 4 runs (10 atoms, 1,024 k-points): from 16 s (3 steps) to 82 s (5 steps) on 16 vCPUs (AMD EPYC), summing to 2.9 min."]}}